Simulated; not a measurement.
{"material": "amorphous Cu₆₃N₁₆Ti₁₄Ni₇", "family": "amorphous metals", "design": {"base": "Cu", "second": "Ti", "second_percent": 14, "third": "N", "third_percent": 16, "fourth": "Ni", "fourth_percent": 7}, "nominal_atomic_percent": {"Cu": 63.0, "N": 16.0, "Ni": 7.0, "Ti": 14.0}, "method": "One cell of this glass, which learned potentials quenched from the melt and DFT then relaxed. One cell's values scatter about the glass's. Where there is nitrogen, springs keep its atoms from pairing while a cell is hot, so a real melt might lose that nitrogen as gas. So fast a quench leaves more disorder than a real glass has, and the composition may really crystallise or unmix. VASP then calculated the cells in r²SCAN at one k-point, without spin. A cell counts as relaxed if no force is over 0.15 eV/Å. A learned potential proposes how the ions follow a strain, and directions in which it slides are pinned. That can leave one cell's modulus a fifth too high. The moduli are Voigt's averages, an upper bound. Neighbours are counted within the mean of their solid-angle shells (but within 0.4 Å of the sum of their covalent radii for a pair with N), and their means are over the atoms. The mean bond length is over all those pairs. The check against measurements used each kind of bond's median instead, and not this mean. The formation energy is from the elements' crystals and molecules, whose runs had their own cutoff and k-meshes, with no correction.", "check_against_measurements": {"summary": "Against measurements on amorphous metals, this method's mean error, and its root-mean-square error in a change, were: density 3% high and 9% (31 cases); Young's modulus 9% low and 17% (58 cases, and 2 with no value). Over amorphous materials of all sorts, they were 1% high and 2% for 50 bond lengths, and 1% high and 13% for 53 coordination numbers. No formation energy or thermal conductivity was compared. Magnetisations were compared almost only for alloys rich in Fe, Co and Ni. The spins start parallel, so a dilute alloy can keep a moment here and really be no ferromagnet, as Co₄₅Y₅₅ did, with 0.12 T.", "properties": {"density": {"bar": "missed, with an error in a change of 9%, against a bar of 5.5% and 80% for predicting no change", "least_change_taken_as_resolved": "10%"}, "Young's modulus": {"bar": "missed, with an error in a change of 17% (20% among films), against a bar of 11% and 81% for predicting no change", "least_change_taken_as_resolved": "22%"}}}, "caution": "Some of these results are doubtful; see the notes after them.", "atoms_in_the_cell": {"Cu": 64, "N": 16, "Ni": 7, "Ti": 14}, "density_g_per_cm3": 7.496, "youngs_modulus_gpa": null, "mean_coordination": 10.515, "mean_bond_length_angstrom": 2.544, "formation_energy_ev_per_atom": -0.25, "bulk_modulus_gpa": null, "shear_modulus_gpa": null, "failures": [], "structure_from_the_learned_potential": {"cubic_cell_side_angstrom": 10.617, "positions_angstrom": {"Cu": [[5.294, 5.779, 6.511], [6.094, 0.774, 3.51], [6.962, 7.381, 0.417], [6.392, 7.97, 6.853], [1.464, 7.481, 5.625], [2.04, 9.909, 6.291], [4.928, 6.047, 2.396], [8.519, 5.526, 3.857], [4.475, 9.669, 0.388], [6.867, 2.878, 0.805], [5.818, 9.034, 4.588], [0.858, 4.691, 2.033], [7.636, 5.524, 6.251], [5.841, 8.588, 9.303], [5.539, 5.098, 10.564], [4.004, 8.229, 6.196], [4.22, 4.617, 8.455], [1.888, 2.645, 5.103], [6.833, 9.997, 1.002], [4.162, 0.14, 5.364], [2.035, 8.07, 7.872], [7.76, 7.506, 2.651], [4.884, 3.672, 1.92], [8.206, 7.88, 5.119], [10.131, 7.277, 3.378], [0.495, 6.11, 7.693], [1.968, 0.447, 3.822], [7.14, 5.179, 1.718], [0.61, 2.426, 2.958], [4.929, 1.303, 1.328], [3.891, 9.743, 8.22], [0.145, 7.794, 9.427], [9.048, 3.592, 2.277], [4.035, 10.271, 2.812], [1.06, 6.995, 0.936], [3.138, 8.059, 1.895], [2.644, 2.68, 1.517], [9.436, 8.331, 0.858], [6.768, 3.72, 8.955], [2.357, 3.584, 9.867], [6.639, 6.17, 8.657], [6.243, 6.681, 4.369], [9.452, 5.928, 1.463], [9.077, 4.653, 8.134], [2.783, 8.807, 4.181], [3.014, 4.36, 3.366], [2.395, 6.125, 9.42], [8.74, 7.139, 7.568], [2.913, 6.032, 6.842], [1.467, 5.093, 5.124], [9.986, 6.36, 5.638], [1.8, 6.629, 3.237], [8.764, 4.02, 10.516], [5.535, 8.39, 2.259], [3.772, 3.855, 5.784], [4.688, 2.908, 10.131], [3.79, 6.418, 4.549], [3.924, 2.065, 3.653], [4.481, 7.184, 0.128], [8.805, 6.45, 9.834], [0.325, 5.102, 10.096], [1.824, 4.066, 7.417], [3.028, 5.319, 1.038], [0.175, 9.254, 4.85]], "N": [[1.541, 0.879, 7.329], [7.938, 0.667, 2.572], [7.807, 0.375, 10.128], [7.029, 1.999, 8.05], [9.413, 10.537, 7.756], [9.711, 2.746, 7.258], [10.551, 2.208, 4.747], [8.257, 3.598, 4.279], [4.652, 0.878, 7.327], [6.986, 1.11, 5.308], [6.829, 9.645, 7.982], [2.084, 10.285, 10.235], [10.177, 10.073, 1.651], [9.309, 10.515, 4.916], [5.742, 3.922, 5.864], [10.483, 1.316, 10.106]], "Ni": [[0.254, 2.83, 0.611], [2.486, 8.509, 10.147], [0.95, 9.053, 2.492], [10.34, 8.889, 7.255], [4.31, 7.154, 8.352], [3.328, 1.005, 10.082], [0.247, 2.941, 8.812]], "Ti": [[5.918, 2.119, 6.519], [9.827, 3.746, 5.595], [10.488, 1.046, 6.32], [9.041, 0.915, 0.924], [6.332, 4.035, 4.114], [3.108, 1.839, 7.849], [8.517, 1.622, 4.177], [8.36, 9.359, 9.087], [1.193, 0.484, 1.063], [0.765, 10.603, 8.876], [8.837, 1.635, 8.722], [7.847, 10.267, 6.307], [6.038, 0.645, 9.026], [8.939, 9.698, 3.13]]}}, "structure_relaxed_by_dft": {"cubic_cell_side_angstrom": 10.597, "positions_angstrom": {"Cu": [[5.279, 5.746, 6.532], [6.057, 0.863, 3.496], [6.975, 7.436, 0.428], [6.413, 7.96, 6.821], [1.473, 7.446, 5.568], [2.032, 9.906, 6.254], [4.867, 6.029, 2.427], [8.51, 5.525, 3.849], [4.502, 9.65, 0.363], [6.817, 2.865, 0.817], [5.881, 9.109, 4.562], [0.825, 4.698, 2.061], [7.62, 5.558, 6.215], [5.842, 8.535, 9.25], [5.549, 5.048, 10.587], [4.032, 8.213, 6.154], [4.193, 4.591, 8.467], [1.878, 2.546, 5.163], [6.808, 10.072, 1.084], [4.147, 0.158, 5.367], [2.018, 8.063, 7.811], [7.772, 7.487, 2.642], [4.876, 3.655, 1.982], [8.221, 7.895, 5.091], [10.178, 7.226, 3.377], [0.482, 6.051, 7.673], [1.993, 0.444, 3.731], [7.103, 5.187, 1.768], [0.619, 2.431, 2.978], [4.889, 1.298, 1.317], [3.897, 9.725, 8.161], [0.154, 7.757, 9.382], [8.972, 3.583, 2.29], [4.098, 10.237, 2.841], [1.071, 6.998, 0.916], [3.136, 8.13, 1.849], [2.618, 2.681, 1.517], [9.496, 8.322, 0.861], [6.708, 3.679, 8.946], [2.339, 3.555, 9.839], [6.63, 6.141, 8.647], [6.214, 6.731, 4.398], [9.419, 5.924, 1.47], [9.014, 4.624, 8.124], [2.794, 8.792, 4.154], [2.982, 4.32, 3.376], [2.363, 6.088, 9.373], [8.736, 7.12, 7.578], [2.896, 6.013, 6.84], [1.448, 5.052, 5.11], [9.958, 6.364, 5.646], [1.882, 6.6, 3.176], [8.684, 4.024, 10.5], [5.545, 8.355, 2.262], [3.75, 3.839, 5.774], [4.656, 2.87, 10.127], [3.78, 6.339, 4.59], [3.913, 2.061, 3.684], [4.491, 7.141, 0.14], [8.766, 6.443, 9.837], [0.292, 5.081, 10.095], [1.82, 4.042, 7.4], [3.008, 5.286, 1.027], [0.199, 9.221, 4.801]], "N": [[1.549, 0.959, 7.221], [7.894, 0.681, 2.553], [7.788, 0.364, 10.119], [7.022, 2.008, 8.03], [9.459, 10.469, 7.79], [9.637, 2.753, 7.271], [10.526, 2.237, 4.753], [8.193, 3.6, 4.264], [4.661, 0.798, 7.304], [6.981, 1.002, 5.288], [6.829, 9.618, 7.968], [2.055, 10.227, 10.23], [10.174, 10.097, 1.636], [9.344, 10.483, 4.866], [5.702, 3.884, 5.903], [10.491, 1.374, 10.064]], "Ni": [[0.175, 2.859, 0.65], [2.533, 8.487, 10.062], [0.943, 9.041, 2.446], [10.335, 8.842, 7.206], [4.269, 7.146, 8.34], [3.306, 0.974, 10.015], [0.24, 2.954, 8.802]], "Ti": [[5.929, 2.054, 6.472], [9.77, 3.748, 5.615], [10.397, 1.058, 6.323], [9.005, 0.988, 0.952], [6.274, 4.098, 4.152], [3.123, 1.839, 7.786], [8.502, 1.617, 4.181], [8.373, 9.353, 9.117], [1.171, 0.543, 1.014], [0.819, 0.013, 8.81], [8.832, 1.601, 8.723], [7.901, 10.227, 6.343], [6.05, 0.627, 8.972], [8.919, 9.684, 3.095]]}}, "notes_on_the_results": {"known_limit": "A later test found that the cells of amorphous Cu₆₃N₁₆Ti₁₄Ni₇ have partly unmixed. On average, Cu is 90% of the atoms in a cell's richer half and 38% in the other, where a random mix would give about 71% and 55%. The means over the cells may therefore depend on their size, and needn't be a uniform film's.", "why_null": "Values of youngs_modulus_gpa, bulk_modulus_gpa and shear_modulus_gpa that aren't known to be sound are left out."}, "run_times": ["melt and quench on the learned potential PET-MAD-S 1.6, 6 runs (99 to 101 atoms): 5,612 to 10,035 s each on 4 vCPUs (AMD EPYC, Intel Xeon).", "r²SCAN relaxation in VASP, 6 runs (99 to 101 atoms): 578 to 4,506 s each on 16 vCPUs (AMD EPYC, Intel Xeon).", "r²SCAN elastic constants in VASP, 6 runs (99 to 101 atoms): 1,457 to 2,183 s each on 16 vCPUs (AMD EPYC, Intel Xeon)."]}